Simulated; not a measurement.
{"formula": "Rb2CoH5", "space_group": "P4/mmm", "property": "refractive index and optical absorption", "method": {"name": "r²SCAN by independent particles, moved to HSE06's gap, without excitons, local fields, phonons or spin–orbit coupling", "program": "dft"}, "notes": ["The onsets share the error of HSE06's gap. In our tests on eight compounds of Cr, Fe, Co or Ni without moments, HSE06's gap was always wider than the measured one, by 0.5 to 2.3 eV, about as much as it lay above plain r²SCAN's."], "caution": "Some of these results are doubtful; see the notes after them.", "structure": {"cell": {"a": 6.115, "c": 3.449}, "sites": [["Rb", "2e", 0, 0.5, 0.5], ["Co", "1a", 0, 0, 0], ["H", "1b", 0, 0, 0.5], ["H", "4j", 0.18, 0.18, 0]], "relaxed_in": "r²SCAN", "starting_structure": "a calculated one, made by putting other elements into a structure from the Materials Project or the Crystallography Open Database and relaxing it with the learned potential PET-OMat"}, "values": {"refractive_index_at_long_wavelengths": 1.69, "electronic_permittivity": 2.86, "refractive_index_at_589_nm": 1.73, "refractive_index_at_589_nm_by_polarisation": {"across c": 1.71, "along c": 1.77}, "birefringence_at_long_wavelengths": 0.051, "birefringence_at_589_nm": 0.064, "abbe_number": 25, "onset_of_direct_absorption_at_1_per_μm_eV": 4.13, "onset_above_band_gap_eV": 1.0, "onset_of_direct_absorption_at_10_per_μm_eV": 5.24, "direct_absorption_at_589_nm_per_μm": 0, "efficiency_of_an_ideal_solar_cell_0.5_μm_thick_by_direct_absorption_percent": 1.1}, "ground_state": {"method": "r²SCAN", "program": "dft", "energy_above_hull_meV_per_atom": 65, "magnetic_order": "none"}, "notes_on_the_results": {"notes": ["The shift to HSE06's gap, of 2.14 eV, is probably set by d or f levels. It would then be false for the other transitions, and this spectrum far from the real one.", "Every transition is moved up by 2.14 eV, which makes the least direct gap 3.12 eV, as in HSE06. That is also its band gap.", "The transition across r²SCAN's least direct gap, at Z, is forbidden or nearly so: its Kane energy 2|p|²/m is under 0.01 eV. The first transition at that point whose mean Kane energy is 1 eV or more lies 2.60 eV higher.", "Direct absorption that is under 1 per μm, but can still matter in a thick piece, begins at the least direct gap of 3.12 eV.", "Some polarisation reaches 1 per μm at 3.49 eV, and each has done so by 4.08 eV. But they don't all reach it at once until 4.91 eV. By axis, it is first reached at 4.08 eV across c and 3.49 eV along c.", "Up to 10 eV, the mean ε₂, smoothed by 0.1 eV, has peaks of 3.6 at 5.6 eV and 3.8 at 7.2 eV.", "Sunlight (AM1.5G) offers 1.3 mA/cm² above the band gap of 3.12 eV, of which a film 500 nm thick on a mirror, with no reflection at its front, absorbs 0.4. With only the radiative loss of a perfect absorber with that gap, a film's efficiency would be 1.1%. That is as uncertain as the absorption near the edge.", "The shift exceeds the gap that it corrects, so the strength of the absorption near the edge is uncertain.", "If this gap lies between the filled and the empty d levels of Co, HSE06 may overstate it, since in pyrite it sets such levels over 1 eV farther apart than GW does (Zhang and Jiang, 2021, Front. Chem. 9, 747972). The onsets would then be too high, and the index too low.", "The remaining notes are on the crystal's structure and ground state.", "At its size, the gap in r²SCAN is typically 20 to 40% too narrow, by our tests, and can be under half the real one."], "on_the_method": {"known_error": "In our test on pyrite, in which so large a shift was set by d levels, this method put the edge of absorption over 1 eV too high."}}, "run_times": {"this_property": ["HSE06 single point (8 atoms, 128 k-points): 7 s on 16 vCPUs (Intel Xeon).", "r²SCAN single point with independent-particle optics (8 atoms, 224 k-points, 112-point k-mesh for the optics, 53 bands, k·p interpolation between the k-points): 41 s on 4 vCPUs (Intel Xeon).", "r²SCAN single point with independent-particle optics (8 atoms, 224 k-points, 1 k-point for the optics, 17 empty bands): 12 s on 4 vCPUs (Intel Xeon).", "Together these used 5.4 vCPU-minutes."]}}